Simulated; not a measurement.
{"formula": "Sr3Cu2Sc2O5S2", "space_group": "I4/mmm", "property": "formation and cohesive energy", "units": {"formation energy": "eV per atom", "cohesive energy": "eV per atom"}, "notes": ["The measured volume is a single paper's, mostly at room temperature, and other papers' can differ from it by 1 or 2%.", "These energies are for 0 K, without zero-point motion, and without spin–orbit coupling unless their method names it.", "The starting structure is a measured one from the Crystallography Open Database, with 14 atoms in the primitive cell.", "A method without structure_from relaxed the crystal itself. Its time sums all of its runs on this crystal, with any search of magnetic orders. A method with structure_from starts from that ground state, whose runs its time leaves out, and so does one with relaxed_again_from, which then relaxes the crystal by its own method. Runs on elements and free atoms, which many crystals share, are mostly left out too. Machines differ, so like runs' times can differ severalfold. K-points are counted before symmetry."], "calculated": {"the local density approximation": [{"method": "LDA", "program": "our DFT code", "notes": ["Its PAW files were made for PBE, and in tests two programs' LDA formation energies typically differed by 0.01 eV per atom, and by 0.02 in oxides."], "values": {"formation energy": -2.681}, "volume_above_measured_percent": -6.4, "vCPU_hours": 0.046, "longest_run": "Our DFT code, LDA single point with band energies (14 atoms, 49 k-points, bands at 44 k-points): 12 s on 4 vCPUs (Intel Xeon)"}], "GGAs": [{"method": "BLYP", "program": "our DFT code", "values": {"formation energy": -2.51}, "volume_above_measured_percent": 6.1, "vCPU_hours": 0.058, "longest_run": "Our DFT code, BLYP single point (14 atoms, 243 k-points): 14 s on 4 vCPUs (Intel Xeon)"}, {"method": "PBE", "program": "VASP 6.6.1", "values": {"formation energy": -2.404}, "volume_above_measured_percent": 1.5}, {"method": "PBE", "program": "our DFT code", "values": {"formation energy": -2.402}, "volume_above_measured_percent": 1.5, "vCPU_hours": 0.052, "longest_run": "Our DFT code, PBE relaxation (14 atoms, 49 k-points, 8 steps): 12 s on 4 vCPUs (Intel Xeon)"}, {"method": "PBEsol", "program": "our DFT code", "values": {"formation energy": -2.485}, "volume_above_measured_percent": -3.1, "vCPU_hours": 0.054, "longest_run": "Our DFT code, PBEsol single point (14 atoms, 243 k-points): 12 s on 4 vCPUs (Intel Xeon)"}, {"method": "PBEsol", "program": "VASP 6.6.1", "values": {"formation energy": -2.49}, "volume_above_measured_percent": -3.1}, {"method": "revPBE", "program": "our DFT code", "values": {"formation energy": -2.277}, "volume_above_measured_percent": 4.2, "vCPU_hours": 0.052, "longest_run": "Our DFT code, revPBE relaxation (14 atoms, 49 k-points, 7 steps): 12 s on 4 vCPUs (Intel Xeon)", "notes_on_the_results": {"notes": ["Its formation energy is from fcc Sr (space group Fm-3m, ferromagnetic in revPBE, unlike the real metal), fcc Cu (space group Fm-3m), hcp Sc (space group P6_3/mmc, ferromagnetic in revPBE, unlike the real metal), O₂ molecules and orthorhombic S₈ (space group Fddd)."]}}, {"method": "RPBE", "program": "our DFT code", "values": {"formation energy": -2.26}, "volume_above_measured_percent": 5.2, "vCPU_hours": 0.056, "longest_run": "Our DFT code, RPBE single point with band energies (14 atoms, 49 k-points, bands at 44 k-points): 14 s on 4 vCPUs (Intel Xeon)", "notes_on_the_results": {"notes": ["Its formation energy is from fcc Sr (space group Fm-3m, ferromagnetic in RPBE, unlike the real metal), fcc Cu (space group Fm-3m), hcp Sc (space group P6_3/mmc, ferromagnetic in RPBE, unlike the real metal), O₂ molecules and orthorhombic S₈ (space group Fddd)."]}}], "GGAs with dispersion forces": [{"method": "BEEF-vdW", "program": "VASP 6.6.1", "values": {"formation energy": -2.461}, "volume_above_measured_percent": 3.2, "notes_on_the_results": {"notes": ["Its formation energy is from fcc Sr (space group Fm-3m), fcc Cu (space group Fm-3m), hcp Sc (space group P6_3/mmc, ferromagnetic in BEEF-vdW, unlike the real metal), O₂ molecules and orthorhombic S₈ (space group Fddd)."]}}, {"method": "optB86b-vdW", "program": "VASP 6.6.1", "values": {"formation energy": -2.592}, "volume_above_measured_percent": -1.3}, {"method": "optB88-vdW", "program": "VASP 6.6.1", "values": {"formation energy": -2.663}, "volume_above_measured_percent": 0.1}, {"method": "PBE+D3", "program": "our DFT code", "values": {"formation energy": -2.491}, "volume_above_measured_percent": -2.1, "vCPU_hours": 0.052, "longest_run": "Our DFT code, PBE+D3 single point with band energies (14 atoms, 49 k-points, bands at 44 k-points): 13 s on 4 vCPUs (Intel Xeon)"}, {"method": "rev-vdW-DF2", "program": "VASP 6.6.1", "values": {"formation energy": -2.58}, "volume_above_measured_percent": -0.9}, {"method": "revPBE+D3", "program": "our DFT code", "values": {"formation energy": -2.448}, "volume_above_measured_percent": -2.8, "vCPU_hours": 0.06, "longest_run": "Our DFT code, revPBE+D3 single point (14 atoms, 243 k-points): 13 s on 4 vCPUs (Intel Xeon)"}, {"method": "rVV10", "program": "VASP 6.6.1", "values": {"formation energy": -2.572}, "volume_above_measured_percent": 2.1}, {"method": "vdW-DF-cx", "program": "VASP 6.6.1", "values": {"formation energy": -2.556}, "volume_above_measured_percent": -2.4}, {"method": "vdW-DF2", "program": "VASP 6.6.1", "values": {"formation energy": -2.68}, "volume_above_measured_percent": 7.7}, {"method": "vdW-DF3-opt2", "program": "VASP 6.6.1", "values": {"formation energy": -2.606}, "volume_above_measured_percent": -1.5}], "meta-GGAs": [{"method": "LAK", "program": "VASP 6.6.1", "values": {"formation energy": -2.637}, "volume_above_measured_percent": 2.5, "notes_on_the_results": {"notes": ["Its formation energy is from fcc Sr (space group Fm-3m), fcc Cu (space group Fm-3m), hcp Sc (space group P6_3/mmc, ferromagnetic in LAK, unlike the real metal), O₂ molecules and orthorhombic S₈ (space group Fddd)."]}}, {"method": "MS2", "program": "VASP 6.6.1", "values": {"formation energy": -2.471}, "volume_above_measured_percent": -1.1, "notes_on_the_results": {"notes": ["Its formation energy is from fcc Sr (space group Fm-3m), fcc Cu (space group Fm-3m), hcp Sc (space group P6_3/mmc, ferromagnetic in MS2, unlike the real metal), O₂ molecules and orthorhombic S₈ (space group Fddd)."]}}, {"method": "revTPSS", "program": "VASP 6.6.1", "notes": ["In our tests this functional took one or more elements, which it isn't run on, to energies that seem too low by over 0.1 eV per atom. A compound could do the same."], "values": {"formation energy": -2.452}, "volume_above_measured_percent": -1.1}, {"method": "r²SCAN", "program": "our DFT code", "values": {"formation energy": -2.653, "cohesive energy": 5.61}, "volume_above_measured_percent": -0.6, "vCPU_hours": 0.058, "longest_run": "Our DFT code, r²SCAN single point with band energies (14 atoms, 49 k-points, bands at 44 k-points): 15 s on 4 vCPUs (Intel Xeon)", "notes_on_the_results": {"notes": ["Its formation energy is from fcc Sr (space group Fm-3m, ferromagnetic in r²SCAN, unlike the real metal; the moments lower it by about 8 meV per atom), fcc Cu (space group Fm-3m), hcp Sc (space group P6_3/mmc, ferromagnetic in r²SCAN, unlike the real metal; the moments lower it by about 40 meV per atom), O₂ molecules and orthorhombic S₈ (space group Fddd)."]}}, {"method": "r²SCAN", "program": "VASP 6.6.1", "values": {"formation energy": -2.661, "cohesive energy": 5.6}, "volume_above_measured_percent": -0.7, "notes_on_the_results": {"notes": ["Its formation energy is from fcc Sr (space group Fm-3m, ferromagnetic in r²SCAN, unlike the real metal; the moments lower it by about 8 meV per atom), fcc Cu (space group Fm-3m), hcp Sc (space group P6_3/mmc, ferromagnetic in r²SCAN, unlike the real metal; the moments lower it by about 40 meV per atom), O₂ molecules and orthorhombic S₈ (space group Fddd)."]}}, {"method": "r²SCAN", "program": "ABINIT 10.8.3", "notes": ["With this program's PAW files, the formation energies of some oxides, nitrides and fluorides lay 0.04 to 0.07 eV per atom from another program's in tests."], "values": {"formation energy": -2.65}, "volume_above_measured_percent": -0.4, "notes_on_the_results": {"notes": ["Its formation energy is from fcc Sr (space group Fm-3m, ferromagnetic in r²SCAN, unlike the real metal; the moments lower it by about 8 meV per atom), fcc Cu (space group Fm-3m), hcp Sc (space group P6_3/mmc, ferromagnetic in r²SCAN, unlike the real metal; the moments lower it by about 40 meV per atom), O₂ molecules and orthorhombic S₈ (space group Fddd)."]}}, {"method": "r²SCAN+D3", "program": "our DFT code", "values": {"formation energy": -2.696}, "volume_above_measured_percent": -2.2, "vCPU_hours": 0.06, "longest_run": "Our DFT code, r²SCAN+D3 single point (14 atoms, 243 k-points): 15 s on 4 vCPUs (Intel Xeon)", "notes_on_the_results": {"notes": ["Its formation energy is from fcc Sr (space group Fm-3m, ferromagnetic in r²SCAN+D3, unlike the real metal; the moments lower it by about 8 meV per atom), fcc Cu (space group Fm-3m), hcp Sc (space group P6_3/mmc, ferromagnetic in r²SCAN+D3, unlike the real metal; the moments lower it by about 40 meV per atom), O₂ molecules and orthorhombic S₈ (space group Fddd)."]}}, {"method": "r²SCAN+D4", "program": "our DFT code", "values": {"formation energy": -2.684}, "volume_above_measured_percent": -1.6, "vCPU_hours": 0.05, "longest_run": "Our DFT code, r²SCAN+D4 relaxation (14 atoms, 49 k-points, 6 steps): 12 s on 4 vCPUs (Intel Xeon)", "notes_on_the_results": {"notes": ["Its formation energy is from fcc Sr (space group Fm-3m, ferromagnetic in r²SCAN+D4, unlike the real metal; the moments lower it by about 8 meV per atom), fcc Cu (space group Fm-3m), hcp Sc (space group P6_3/mmc, ferromagnetic in r²SCAN+D4, unlike the real metal; the moments lower it by about 40 meV per atom), O₂ molecules and orthorhombic S₈ (space group Fddd)."]}}, {"method": "r²SCAN+rVV10", "program": "our DFT code", "values": {"formation energy": -2.701, "cohesive energy": 5.77}, "volume_above_measured_percent": -1.8, "vCPU_hours": 0.052, "longest_run": "Our DFT code, r²SCAN+rVV10 relaxation (14 atoms, 49 k-points, 6 steps): 13 s on 4 vCPUs (Intel Xeon)", "notes_on_the_results": {"notes": ["Its formation energy is from fcc Sr (space group Fm-3m, ferromagnetic in r²SCAN+rVV10, unlike the real metal; the moments lower it by about 8 meV per atom), fcc Cu (space group Fm-3m), hcp Sc (space group P6_3/mmc, ferromagnetic in r²SCAN+rVV10, unlike the real metal; the moments lower it by about 40 meV per atom), O₂ molecules and orthorhombic S₈ (space group Fddd)."]}}, {"method": "SCAN", "program": "VASP 6.6.1", "values": {"formation energy": -2.661}, "volume_above_measured_percent": -1.6, "notes_on_the_results": {"notes": ["Its formation energy is from fcc Sr (space group Fm-3m, ferromagnetic in SCAN, unlike the real metal), fcc Cu (space group Fm-3m), hcp Sc (space group P6_3/mmc, ferromagnetic in SCAN, unlike the real metal), O₂ molecules and orthorhombic S₈ (space group Fddd)."]}}], "hybrid functionals": [{"method": "B3LYP", "program": "our DFT code", "values": {"formation energy": -2.681}, "volume_above_measured_percent": 3.6, "vCPU_hours": 0.29, "longest_run": "Our DFT code, B3LYP relaxation (14 atoms, 25 k-points, 7 steps): 32 s on 16 vCPUs (AMD EPYC)", "notes_on_the_results": {"notes": ["Its formation energy is from fcc Sr (space group Fm-3m), fcc Cu (space group Fm-3m), hcp Sc (space group P6_3/mmc, ferromagnetic in the lowest state that our search found in B3LYP, unlike the real metal), O₂ molecules and orthorhombic S₈ (space group Fddd)."]}}, {"method": "HSE06", "program": "our DFT code", "values": {"formation energy": -2.551}, "volume_above_measured_percent": -0.2, "vCPU_hours": 0.38, "longest_run": "Our DFT code, HSE06 relaxation (14 atoms, 25 k-points, 5 steps): 47 s on 16 vCPUs (AMD EPYC)", "notes_on_the_results": {"notes": ["Its formation energy is from fcc Sr (space group Fm-3m, ferromagnetic in the lowest state that our search found in HSE06, unlike the real metal; the moments lower it by about 5 meV per atom), fcc Cu (space group Fm-3m), hcp Sc (space group P6_3/mmc, ferromagnetic in the lowest state that our search found in HSE06, unlike the real metal; the moments lower it by about 60 meV per atom), O₂ molecules and orthorhombic S₈ (space group Fddd)."]}}, {"method": "HSE06+D3", "program": "our DFT code", "values": {"formation energy": -2.669}, "volume_above_measured_percent": -4.7, "vCPU_hours": 0.32, "longest_run": "Our DFT code, HSE06+D3 relaxation (14 atoms, 25 k-points, 6 steps): 45 s on 16 vCPUs (Intel Xeon)", "notes_on_the_results": {"notes": ["Its formation energy is from fcc Sr (space group Fm-3m, ferromagnetic in the lowest state that our search found in HSE06+D3, unlike the real metal; the moments lower it by about 5 meV per atom), fcc Cu (space group Fm-3m), hcp Sc (space group P6_3/mmc, ferromagnetic in the lowest state that our search found in HSE06+D3, unlike the real metal; the moments lower it by about 60 meV per atom), O₂ molecules and orthorhombic S₈ (space group Fddd)."]}}, {"method": "HSEsol", "program": "our DFT code", "values": {"formation energy": -2.633}, "volume_above_measured_percent": -3.4, "vCPU_hours": 0.7, "longest_run": "Our DFT code, HSEsol relaxation (14 atoms, 25 k-points, 8 steps): 95 s on 16 vCPUs (AMD EPYC)", "notes_on_the_results": {"notes": ["Its formation energy is from fcc Sr (space group Fm-3m, ferromagnetic in the lowest state that our search found in HSEsol, unlike the real metal), fcc Cu (space group Fm-3m), hcp Sc (space group P6_3/mmc, ferromagnetic in the lowest state that our search found in HSEsol, unlike the real metal), O₂ molecules and orthorhombic S₈ (space group Fddd)."]}}, {"method": "PBE0", "program": "our DFT code", "values": {"formation energy": -2.572}, "volume_above_measured_percent": -0.3, "vCPU_hours": 0.38, "longest_run": "Our DFT code, PBE0 relaxation (14 atoms, 25 k-points, 5 steps): 51 s on 16 vCPUs (Intel Xeon)", "notes_on_the_results": {"notes": ["Its formation energy is from fcc Sr (space group Fm-3m), fcc Cu (space group Fm-3m), hcp Sc (space group P6_3/mmc, ferromagnetic in the lowest state that our search found in PBE0, unlike the real metal), O₂ molecules and orthorhombic S₈ (space group Fddd)."]}}, {"method": "r²SCAN0", "program": "our DFT code", "values": {"formation energy": -2.736}, "volume_above_measured_percent": -1.2, "vCPU_hours": 0.28, "longest_run": "Our DFT code, r²SCAN0 relaxation (14 atoms, 25 k-points, 5 steps): 26 s on 16 vCPUs (AMD EPYC)", "notes_on_the_results": {"notes": ["Its formation energy is from fcc Sr (space group Fm-3m, ferromagnetic in the lowest state that our search found in r²SCAN0, unlike the real metal), fcc Cu (space group Fm-3m), hcp Sc (space group P6_3/mmc, ferromagnetic in the lowest state that our search found in r²SCAN0, unlike the real metal), O₂ molecules and orthorhombic S₈ (space group Fddd)."]}}, {"method": "r²SCANh", "program": "our DFT code", "values": {"formation energy": -2.688}, "volume_above_measured_percent": -0.8, "vCPU_hours": 0.3, "longest_run": "Our DFT code, r²SCANh relaxation (14 atoms, 25 k-points, 5 steps): 31 s on 16 vCPUs (Intel Xeon)", "notes_on_the_results": {"notes": ["Its formation energy is from fcc Sr (space group Fm-3m, ferromagnetic in the lowest state that our search found in r²SCANh, unlike the real metal; the moments lower it by about 15 meV per atom), fcc Cu (space group Fm-3m), hcp Sc (space group P6_3/mmc, ferromagnetic in the lowest state that our search found in r²SCANh, unlike the real metal; the moments lower it by about 75 meV per atom), O₂ molecules and orthorhombic S₈ (space group Fddd)."]}}]}, "without_a_value": [{"methods": ["AM05 in VASP"], "why": "It ran, and gave no value of this that we count. Its report says: Elemental O couldn't be calculated in AM05, so there is no formation energy."}, {"methods": ["r²SCAN-L in VASP"], "why": "Our set-up doesn't run it."}, {"methods": ["OFR2 in VASP"], "why": "Our set-up doesn't run it."}]}